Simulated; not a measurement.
{"formula": "Ti4Mn2Zn3C3", "space_group": "C2/c", "property": "orbital make-up of the electronic states", "method": {"name": "r²SCAN, with Löwdin's projections of the states", "program": "our DFT code", "known_error": "In our tests on 61 crystals, our DFT code and VASP agreed within 0.05 eV on a centre and 1 point on a share nine times in ten, but another choice of orbitals often changes a share by 10 to 60% of itself, and typically moves a centre by 0.1 eV, or by 0.3 for an early metal's d and 0.7 for a metal's p."}, "notes": ["Our DFT code projects the states on free atoms' orbitals, made orthogonal by Löwdin's method, and our own script averages over energy, so counts and shares are approximate.", "A shell's centre is the mean energy of the middle 80% of its filled states, over all its element's atoms, and its marks are the means around their 10% and 90% points. Its count includes its share of the bonds, so a formally empty shell has one too.", "In our tests against measurement (in arXiv:1505.05245 and arXiv:2007.11150), r²SCAN put the d states of Zn and Cd 1.6 to 3.2 eV too high.", "Energies are from the Fermi level, and states are counted down to −12 eV, or −17 for Ti 3d, Zn 3d and C 2p. A shell may have gaps between its marks, so its centre is a mean and needn't be a level. Weight in a distant band can pull a mark far out, and the centre too.", "Densities of states are of both spins, and are converged to about 5%, except beside narrow peaks and in dips. Those at the Fermi level are averaged over about 0.1 eV, so beside a steep edge they take in its tail.", "The rest of the states lies in shells that aren't named, such as most elements' outer s, or in no orbital, as between the atoms. Most metals' empty p shells aren't projected on, so their neighbours' counts and shares take in part of that weight.", "The remaining notes are on the crystal's structure and ground state.", "r²SCAN can give a metal moments that are too large, or that the real one lacks, and can choose the wrong order."], "caution": "The crystal's structure or ground state is in some doubt; see the notes after the results.", "values": {"filled_shells": {"Ti 3d": {"electrons_per_atom": 2.9, "centre_eV": -2.35, "lower_mark_eV": -6.7, "upper_mark_eV": -0.4}, "Mn 3d": {"electrons_per_atom": 5.7, "centre_eV": -2.63, "lower_mark_eV": -5.0, "upper_mark_eV": -0.7}, "Zn 3d": {"electrons_per_atom": 10.0, "centre_eV": -7.08, "lower_mark_eV": -7.4, "upper_mark_eV": -6.8}, "C 2p": {"electrons_per_atom": 3.4, "centre_eV": -3.8, "lower_mark_eV": -5.5, "upper_mark_eV": -1.7}}, "states_at_the_fermi_level_per_eV_per_atom": 0.36, "mean_states_per_eV_per_atom_in_ranges_from_the_fermi_level": {"−1.5 to 0 eV": 0.64, "−0.3 to 0 eV": 0.4, "0 to 0.3 eV": 0.35, "0 to 1.5 eV": 0.5}, "shares_at_the_fermi_level_percent": {"Ti 3d": 55, "Mn 3d": 22, "C 2p": 5, "Zn 3d": 1, "the rest": 17}, "states_at_the_fermi_level_per_eV_per_atom_of_its_element": {"Ti 3d": 0.6, "Mn 3d": 0.48, "Zn 3d": 0.01, "C 2p": 0.078}}, "structure": {"cell": {"a": 9.015, "b": 5.179, "c": 13.544, "beta": 102.71}, "sites": [["Ti", "8f", 0.1124, 0.0843, 0.0883], ["Ti", "8f", 0.2213, 0.0829, 0.4116], ["Mn", "8f", 0.0553, 0.4174, 0.9185], ["Zn", "4e", 0, 0.8772, 0.25], ["Zn", "8f", 0.1465, 0.4376, 0.2505], ["C", "4c", 0.25, 0.25, 0], ["C", "8f", 0.0842, 0.2472, 0.4999]], "relaxed_in": "r²SCAN", "starting_structure": "a calculated one from the Open Quantum Materials Database"}, "ground_state": {"method": "r²SCAN", "program": "our DFT code", "energy_above_hull_meV_per_atom": 148, "magnetic_order": "ferromagnetic", "kind_of_order_is_decided_in_this_method": false}, "notes_on_the_results": {"notes": ["Within 1.5 eV of the Fermi level the density of states, per eV and atom and averaged over about 0.1 eV, is highest (0.76) at −1.20 eV. It stays above half of that from −2.12 to −0.12 eV, which reaches beyond those 1.5 eV. Within 1.5 eV of the Fermi level it is lowest (0.34) at +0.15 eV.", "The remaining notes are on the crystal's structure and ground state.", "The magnetic order is undecided, since the lowest states are too close to rank with confidence."]}, "run_times": {"this_property": ["Our DFT code, r²SCAN single point with density of states (24 atoms, 192 k-points, 1,125-point k-mesh for the density of states, spin-polarised): 4.2 min on 16 vCPUs (Intel Xeon)."]}}